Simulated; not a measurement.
{"formula": "Ba2VSi2O8", "space_group": "P4bm", "property": "surface energy and band edges", "of": {"face": "(1 1 0)", "terminations": ["Ba, with 2 O at 0.76 Å beneath it as cut", "SiO, with 2 O at 0.69 Å beneath it as cut"]}, "method": {"name": "r²SCAN+U (U = 1 eV on V) on a slab, with HSE06 for the band edges that are marked so", "program": "dft", "known_error": "Magnets with a gap are untested, and on ten faces of other crystals ionisation energies were on average 0.8 eV too low in r²SCAN and 0.4 eV off in HSE06, and up to 1.7 and 1.1 too low. No slab in those tests had a U."}, "notes": ["Those differ slightly, which adds to the error of any difference between the runs, and can by itself fail a check.", "The slab was started in the crystal's magnetic order, and no other was tried at the face.", "The band edges are the crystal's own, and leave out the face's states in the gap, which either side may hold.", "The moments are sizes, for each element's outermost atoms, however deep those lie. Each is within a sphere whose radius is about 0.4 of its atom's shortest bond, so a change in that bond at the face changes the value by that alone.", "The cut isn't flat, but goes round some atoms.", "The cut breaks 11.1 Ba–O (2.66 to 2.97 Å), 3.2 V–O (1.96 Å) and 1.6 Si–O (1.67 Å) bonds per nm², besides 6.4 Ba–O (3.37 Å) contacts, for the two new faces together.", "The slab's two sides differ, so its energy and stress are their means, and any pair of numbers is in the order of the terminations.", "The slab is bare and stoichiometric. A learned potential (PET-OMat) chose its cut and starting positions, from which r²SCAN+U relaxed it, with its middle held. A reconstruction may have been missed.", "The remaining notes are on the crystal's structure and ground state.", "r²SCAN+U can choose the wrong magnetic order, or give one to a crystal that really has none.", "A U can give moments to a compound with one d electron that really has none, as it does the metal SrVO₃, and VO₂, whose ions really pair."], "caution": "Some of these results are doubtful; see the notes after them.", "structure": {"cell": {"a": 8.506, "c": 5.229}, "sites": [["Ba", "4c", 0.1717, 0.6717, 0], ["V", "2a", 0, 0, 0.461], ["Si", "4c", 0.3704, 0.8704, 0.4778], ["O", "2a", 0, 0, 0.7722], ["O", "2b", 0.5, 0, 0.3656], ["O", "4c", 0.3714, 0.8714, 0.7826], ["O", "8d", 0.0775, 0.2055, 0.3456]], "relaxed_in": "r²SCAN+U (U = 1 eV on V)", "starting_structure": "a measured one from the Crystallography Open Database", "slab": {"atoms": 78, "thickness_A": 18.0, "surface_cell": {"a": 5.23, "b": 12.03, "gamma": 90.0}}}, "values": {"mean_surface_energy_J_per_m2": 1.14, "ionisation_energy_eV": [3.38, 5.3], "electron_affinity_eV": [0.97, 2.88], "ionisation_energy_hse06_eV": [4.42, 6.28], "electron_affinity_hse06_eV": [0.29, 2.15], "empty_surface_states_below_conduction_bottom_eV": 0.78, "mean_tensile_surface_stress_averaged_over_directions_N_per_m": 0.2, "outer_atoms_move_out_from_slab_middle_A": [{"Ba": -0.3}, {"Si": -0.27, "O": 0.01}], "moment_within_spheres_of_topmost_atoms_μB": [{"V": 0.72}, {"V": 0.69}], "their_moment_within_spheres_in_the_crystal_μB": [{"V": 0.72}, {"V": 0.72}]}, "ground_state": {"method": "r²SCAN+U", "program": "dft", "energy_above_hull_meV_per_atom": 0, "magnetic_order": "antiferromagnetic", "kind_of_order_is_decided_in_this_method": false}, "notes_on_the_results": {"notes": ["In HSE06 the crystal and the slab may have their open shells in different states, so its band edges are less sure.", "In the slab's middle, the orbitals that have a U started from the crystal's own filling. Near its faces they went on from a thinner slab's, which had started from that too. The free atoms were slightly shaken. Some or all of the outer V ions ended in another filling than the crystal's. The outer ions' other fillings weren't searched, and one may lie lower.", "The remaining notes are on the crystal's structure and ground state.", "The magnetic order is undecided, since the lowest states are too close to rank with confidence.", "The gap depends on the order: in r²SCAN+U and on the same k-points, another state, with a net moment of 1.0 μB per formula unit, has a gap that is 0.10 eV narrower."]}, "run_times": {"this_property": ["The learned potential PET-OMat, first guess at the structure, which DFT may not use (26 atoms): 16 s on 4 vCPUs (AMD EPYC).", "The learned potential PET-OMat, screening and relaxations of candidate slabs, 5 runs: from 2.2 min (at most 96 atoms, 1 face) to 5.4 min (at most 96 atoms, 6 faces) on 16 vCPUs, summing to 18 min.", "r²SCAN+U single point, 12 runs (spin-polarised): from 17 s (26 atoms, 45 k-points) to 14 min (156 atoms, 6 k-points, cell with vacuum) on 16 vCPUs, summing to 35 min.", "r²SCAN+U single point, 2 runs (spin-polarised, cell with vacuum): 10 min (78 atoms, 49 k-points) and 28 min (156 atoms, 35 k-points) on 32 vCPUs.", "r²SCAN+U single point, 2 runs (26 atoms, spin-polarised): 33 s (36 k-points) and 35 s (32 k-points) on 4 vCPUs (AMD EPYC).", "r²SCAN+U relaxation in a fixed cell, 8 runs (spin-polarised): from 30 s (26 atoms, 32 k-points, 6 steps) to 11 min (26 atoms, 637 k-points, 6 steps) on 16 vCPUs (AMD EPYC), summing to 22 min.", "r²SCAN+U single point with band energies, 2 runs (78 atoms, spin-polarised, cell with vacuum): 4.1 min (8 k-points, bands at 22 k-points) and 5.5 min (12 k-points, bands at 29 k-points) on 16 vCPUs (AMD EPYC).", "r²SCAN+U single point with band energies (26 atoms, 36 k-points, bands at 1 k-point, spin-polarised): 39 s on 4 vCPUs (AMD EPYC).", "HSE06 single point with band energies (26 atoms, 36 k-points, bands at 5 k-points, spin-polarised): 63 s on 16 vCPUs (AMD EPYC).", "HSE06 single point (52 atoms, 3 k-points, spin-polarised, cell with vacuum): 25 min on 16 vCPUs (AMD EPYC).", "r²SCAN+U relaxation in a fixed cell, 2 runs (52 atoms, spin-polarised, cell with vacuum): 14 min (4 k-points, 8 steps) and 37 min (25 k-points, 5 steps) on 16 vCPUs (AMD EPYC).", "r²SCAN+U relaxation in a fixed cell (78 atoms, 25 k-points, spin-polarised, cell with vacuum, 15 steps): 1.8 h on 32 vCPUs (AMD EPYC).", "r²SCAN+U single point, 2 runs (49 k-points, spin-polarised, cell with vacuum): 8.7 min (52 atoms) and 60 min (78 atoms) on 32 vCPUs (AMD EPYC).", "r²SCAN+U single point (52 atoms, 9 k-points, spin-polarised, cell with vacuum): 2.8 min on 16 vCPUs (AMD EPYC).", "HSE06 single point, unfinished (52 atoms, 9 k-points, spin-polarised, cell with vacuum): 13 h on 16 vCPUs (AMD EPYC).", "Together these used 356 vCPU-hours.", "These runs were for 4 cuts of its faces together."]}}